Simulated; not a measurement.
{"formula": "TiIrCuZn", "space_group": "I-4m2", "property": "electric field gradients and quadrupole couplings", "method": {"name": "r²SCAN", "program": "dft", "known_error": "These runs use's own PAW data, which differ from the ground state's."}, "notes": ["The gradients are for atoms at rest. Vzz is the tensor's principal value of largest size. A coupling is the size of eQVzz/h, for the isotope's tabulated quadrupole moment Q (Stone, IAEA, INDC(NDS)-0833, 2021).", "Spin–orbit coupling is left out, which can move the gradients at and beside Ir. In our tests it moved some heavy elements' by next to nothing, and Bi's in Bi₂Se₃ by over half."], "caution": "Some of these results are doubtful; see the notes after them.", "values": {"sites": {"Ti": {"Vzz_1e21_V_per_m2": -0.55, "asymmetry": 0.0, "isotope": "49Ti", "quadrupole_coupling_size_MHz": 3.26, "highest_NQR_line_MHz": 0.699}, "Ir": {"Vzz_1e21_V_per_m2": -15.6, "asymmetry": 0.0, "Vzz_axis": "along c", "isotope": "191Ir", "quadrupole_coupling_size_MHz": 307, "highest_NQR_line_MHz": 154}, "Cu": {"Vzz_1e21_V_per_m2": 0.41, "asymmetry": 0.0, "isotope": "63Cu", "quadrupole_coupling_size_MHz": 2.18, "highest_NQR_line_MHz": 1.09}, "Zn": {"Vzz_1e21_V_per_m2": 0.53, "asymmetry": 0.0, "isotope": "67Zn", "quadrupole_coupling_size_MHz": 1.57, "highest_NQR_line_MHz": 0.472}}}, "structure": {"cell": {"a": 3.878, "c": 7.268}, "sites": [["Ti", "2a", 0, 0, 0], ["Ir", "2c", 0, 0.5, 0.25], ["Cu", "2d", 0, 0.5, 0.75], ["Zn", "2b", 0, 0, 0.5]], "relaxed_in": "r²SCAN", "starting_structure": "a calculated one from the Alexandria database"}, "ground_state": {"method": "r²SCAN", "program": "dft", "energy_above_hull_meV_per_atom": 71, "magnetic_order": "none"}, "notes_on_the_results": {"notes": ["By Löwdin's projections in the DFT code, Ir's d orbitals hold 8.25 electrons, and dxy + dx²−y² − (dxz + dyz)/2 − dz² is +0.03, with z along the axis of Vzz. These counts move charge from anions to cations, so they compare only between sites with like neighbours, and to about 0.03 electron. A positive imbalance makes Vzz more positive, but uneven p orbitals, which aren't counted, often outweigh it.", "The gradient at Ir is less sure than the known error says.", "At Ti, Cu and Zn, a coarser mesh of k-points may change the gradient by up to a quarter, or by 0.04 × 10²¹ V/m² where it is small."]}, "run_times": {"this_property": ["r²SCAN single point with electric field gradients (4 atoms, 21,296 k-points): 80 s on 4 vCPUs (Intel Xeon).", "r²SCAN single point with electric field gradients on a coarser k-mesh as a check (4 atoms, 7,776 k-points): 63 s on 4 vCPUs (Intel Xeon).", "r²SCAN single point (4 atoms, 3,888 k-points): 38 s on 4 vCPUs (Intel Xeon).", "Together these used 12 vCPU-minutes."]}}